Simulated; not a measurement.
{"fragment": "AlH(CH3)2", "formula": "AlC2H7", "covered_by": "Cu*, 32 in the cell, or 21.9 a nm²", "face": "θ-CuAl₂(001)", "about": "Part of a network of reactions for the thermal atomic layer deposition of CuAl2 on itself. The slab was cut from the crystal at rev-vdW-DF2's lattice (a = 6.044, c = 4.870 Å), and is 7.1 Å thick, with its lowest 55% of atoms held and Al outermost. In rev-vdW-DF2 it had the lowest surface energy of 29 endings of 9 low-index faces that aren't polar, each in its smallest cell, at chemical potentials midway between those of the film's equilibria with its two neighbouring solids. In rev-vdW-DF2's tests of this slab with Cl, CO and an adatom, a finer k-mesh than the energies' moved an energy of adsorption by up to 0.07 eV (5.8%), a wider cell (where the site was the same) by 0.02 eV (1.8%), and more held layers by 0.10 eV (8.0%), where the percentages are of those energies' mean size. The film is taken to be this form of the crystal, though it may grow in another, or be amorphous.", "method": "Plane-wave PAW DFT in our DFT code. rev-vdW-DF2 made the structures and vibrations, from starts that learned potentials proposed, and r²SCAN+rVV10, optB88-vdW and RPBE are single points on those structures. optB88-vdW is close kin to rev-vdW-DF2, so their agreement shows little. RPBE has no dispersion, so it binds large fragments too weakly, to the slab and to each other. A star marks what is adsorbed. Energies are electronic, with no zero-point energy unless they say so. PET-MAD ran with D3 dispersion. The slab is Al64Cu24, with its lowest 48 atoms held, in a cell of 1.46 nm² by 27.5 Å, with a dipole correction. Its k-mesh is 3×3 for structures and 3×3 for energies, which are extrapolated from a Gaussian smearing of 0.2 eV. Each energy had a search for lower electronic states. rev-vdW-DF2's also tested for a magnet, and the other methods have spin only where it found one. In a bond or a structure the slab's atoms are marked (s) and the layer's (l), and z is from the slab's highest atom under the layer alone. Atoms count as bonded within 1.22 times the sum of their covalent radii plus 0.1 Å, and hollows of different stacking aren't told apart. Wavenumbers are with the slab held still, so by the reduced mass the stretch of a bond to one of its atoms is too low, by up to about half where that atom is much the lighter. The layer is held still too, so the stretch of a heavy atom's bond to one of its light atoms can be several times too low. The layer serves as the surface. Its atoms stay near their places in the lowest arrangement found in which all touch the slab, and none of the slab's moves by over about 1.8 Å. Each energy is taken against that layer alone. Whatever the equation names is added to the whole layer. Whether such a layer would form, or last at a process's temperature, isn't tested here.", "the_layer_alone_in_rev-vdW-DF2": {"copies_by_their_bonds": {"Cu to 2 Al": 9, "Cu to 4 Al and 1 Cu": 8, "Cu to 1 Al": 6, "Cu to 3 Al": 5, "Cu to 7 Al and 1 Cu": 2, "Cu to 6 Al and 1 Cu": 1, "Cu to 6 Al and 2 Cu": 1}, "contacts_of_bonding_length_between_copies": {"Cu–Cu": 73}, "it_rebuilds_the_face": "It moves atoms of the slab by up to about 1.6 Å."}, "known_errors": ["Against 9 binding energies of H, O and small molecules on Ru, Rh and Ir, derived from measurements, the mean absolute error was 0.33 eV (29% of the mean size) in rev-vdW-DF2, 0.49 (43%) in r²SCAN+rVV10, 0.33 (29%) in optB88-vdW and 0.29 (25%) in RPBE. In rev-vdW-DF2, all of them were too strong. RPBE's error is mostly that of NH₃ and two alkanes, which it binds too weakly or not at all. In rev-vdW-DF2, 7 differences between them of over 0.2 eV (0.61 on average) were 25% off, and 100% had the right sign. So rev-vdW-DF2 missed our pass mark (0.2 eV and 25%, with differences under 50% off and 85% right in sign). Trends between faces are barely tested. No measured case had a halogen, a precursor or a large ligand, or was on Mo or a compound.", "In all 26 whole reactions that were checked against tabulated enthalpies (of metal halides, carbonyls and RuO₄), all four methods put the way from the gaseous precursor to the film too far uphill, by a mean 1.6 to 1.9 eV a molecule (47% to 57% of the mean size). Their spread doesn't show this error, and how it's shared among the steps is unknown.", "That check is of clean faces. Among spectators only two values were checked, water's binding among O on Ru and CO's barrier to burning among O on Rh (with 0.44 of a layer, against the measured 0.5), and the mean absolute error was 0.18 eV (20% of the mean size) in rev-vdW-DF2, 0.33 (37%) in r²SCAN+rVV10, 0.18 (21%) in optB88-vdW and 0.27 (30%) in RPBE. These are too few for a pass.", "A lower arrangement may exist. A fragment that is no step's reactant has seldom had such a start.", "Of 161 random states and tops on covered faces, a search twice as long from another seed found one lower by over 0.1 eV for 29 (18%), by 1.12 eV at most, and only a higher one for 25. It found one for 1 of the 2 that had none.", "In 14 random cases with no spin in the narrower cells, VASP's r²SCAN+rVV10 gave the saddles' heights over their two ends within 0.008 eV of this program's on average (1.0% of their mean size), and 0.04 eV at worst."], "search": "The learned potential PET-MAD relaxed 112 starts, and then 64 changes to the lowest. The starts brought the free molecule down onto the layer, and as that could bond its centre to the surface, 48 more were docked. Another learned potential relaxed the lowest again, with more starts. DFT relaxed 5 of the proposed structures.", "reaction": "AlH(CH3)2(g) → AlH(CH3)2*", "its_energy_eV": {"covered": {"rev-vdW-DF2": -2.38, "r²SCAN+rVV10": -3.01, "optB88-vdW": -2.29, "RPBE": -1.49, "range": "1.52 eV, 66% of their mean size (0.72 eV without RPBE)", "signs": "agree"}, "clean": {"rev-vdW-DF2": -1.53, "r²SCAN+rVV10": -1.71, "optB88-vdW": -1.57, "RPBE": -0.97}}, "rise_from_the_clean_face_eV": {"rev-vdW-DF2": -0.85, "r²SCAN+rVV10": -1.3, "optB88-vdW": -0.72, "RPBE": -0.52, "range": "0.78 eV, 92% of their mean size (0.58 eV without RPBE)", "signs": "agree"}, "in_rev-vdW-DF2": {"bonded": "Al to 5 Cu; C to 1 Cu (×2); H to 1 Cu", "bonded_on_the_clean_face": "Al to 3 Al; H to 1 Al", "bonds_to_the_slab_Å": {"Al1–Cu(l)": [2.51, 2.54, 2.55, 2.55, 2.96], "C2–Cu(l)": [2.31], "C6–Cu(l)": [2.21], "H10–Cu(l)": [1.63]}, "own_bonds_Å": {"Al1–C2": 2.04, "Al1–C6": 2.06, "Al1–H10": 1.75}, "bader_charge_e": 0.21, "bader_charges_e": {"Al1": 2.1, "C2": -0.7, "C6": -0.69}, "work_function_eV": {"the_layer_alone": 4.65, "with_it": 4.33}, "wavenumbers_cm-1": "79 104 128 160 176 190 196 229 261 486 509 533 547 610 634 664 1204 1207 1218 1341 1348 1393 1394 1412 2749 2788 2937 2941 3008 3014", "structure_Å": "Al1 0.00 0.00 3.69; C2 -0.96 1.52 4.63; H3 -1.56 2.36 4.19; H4 -0.23 2.02 5.29; H5 -1.71 1.00 5.25; C6 1.59 -0.56 4.87; H7 2.53 -1.14 4.68; H8 1.94 0.36 5.37; H9 1.06 -1.19 5.60; H10 -1.08 -1.37 3.83; Cu(l) 1.88 1.60 2.06; Cu(l) 0.17 0.16 1.15; Cu(l) -1.21 -1.70 2.24; Cu(l) 2.15 -0.91 2.76; Cu(l) -0.92 1.99 2.37"}, "doubts": ["Some of these results are doubtful; see the notes after them."], "notes_on_the_results": {"doubts": ["AlH(CH3)2* moves distant atoms of the slab or the layer by up to 1.26 Å, so its energy may include a change of the face itself.", "On PET-MAD 46 of 112 starts of AlH(CH3)2* broke up, so it may split as it lands. Its state is only the lowest that stayed whole.", "The layer itself may not last. In rev-vdW-DF2 a structure of it in which one of the slab's atoms left its site lay 0.98 eV lower, and was set aside."]}, "run_times": ["a search for a fragment's layers with the learned potential PET-MAD (123 atoms): 3,510 s on 16 vCPUs (AMD EPYC).", "anneals by molecular dynamics, and relaxations with a learned potential, and not DFT (120 atoms): 101 s on one shared H100.", "relaxations with a learned potential, and not DFT, 2 runs (120 to 130 atoms): 2 to 57 s each on one shared H100.", "rev-vdW-DF2 relaxation of a slab in our DFT code, 9 runs (120 to 130 atoms): 137 to 426 s each on 32 vCPUs (AMD EPYC, Intel Xeon).", "rev-vdW-DF2 single point on a slab in our DFT code, with a search for lower electronic states, 7 runs (120 to 130 atoms): 61 to 1,404 s each on 16 vCPUs (AMD EPYC, Intel Xeon).", "a search for a fragment's poses with the learned potential PET-MAD (130 atoms): 1,524 s on 16 vCPUs (AMD EPYC).", "r²SCAN+rVV10 single point on a slab in our DFT code, with a search for lower electronic states, 3 runs (120 to 130 atoms): 253 to 702 s each on 16 vCPUs (AMD EPYC, Intel Xeon).", "optB88-vdW single point on a slab in our DFT code, with a search for lower electronic states, 3 runs (120 to 130 atoms): 73 to 156 s each on 16 vCPUs (AMD EPYC, Intel Xeon).", "RPBE single point on a slab in our DFT code, with a search for lower electronic states, 3 runs (120 to 130 atoms): 62 to 171 s each on 16 vCPUs (AMD EPYC, Intel Xeon).", "rev-vdW-DF2 force constants of an adsorbate by finite differences in our DFT code, 2 runs (130 atoms): 1,408 to 2,338 s each on 16 vCPUs (AMD EPYC, Intel Xeon).", "rev-vdW-DF2 relaxation of a slab in our DFT code (120 atoms): 161 s on 16 vCPUs (AMD EPYC)."]}